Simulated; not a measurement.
{"formula": "Sb2S3", "space_group": "Pnma", "property": "sound speeds, the Debye temperature, and rough estimates of the thermal conductivity", "method": {"name": "Christoffel's equation for sound, starting from the crystal as relaxed in optB86b-vdW", "program": "VASP 6.6.1", "run_in": "optB86b-vdW", "by_quantity": ["Debye temperature, longitudinal speed of sound, transverse speed of sound: optB86b-vdW, from the elastic constants"], "in_general": "The elastic constants, from strained cells in the ground state's own method, give the speeds and the Debye temperature. Cahill's model gives the conductivity of a glass, and Slack's formula a rough one for the crystal, with no scattering calculated and the anharmonicity guessed from Poisson's ratio. In our test on 51 measured crystals, with r²SCAN's elastic constants, Slack's was typically off by a factor of 2.6, either way. The ground state's own program gives the stresses. Our own scripts fit the elastic constants to them, and apply the published formulas."}, "notes": ["Its strongest bonds join up in one direction at most, so the forces between its chains, molecules, ions or lone atoms set most of its speeds. Vibrations, which are left out, would soften those forces."], "structure": {"cell": {"a": 11.365, "b": 3.865, "c": 11.081}, "sites": [["Sb", "4c", 0.0241, 0.25, 0.1731], ["Sb", "4c", 0.3486, 0.25, 0.9648], ["S", "4c", 0.05, 0.25, 0.6259], ["S", "4c", 0.209, 0.25, 0.307], ["S", "4c", 0.3753, 0.25, 0.5588]], "relaxed_in": "optB86b-vdW", "starting_structure": "a measured one from the Crystallography Open Database"}, "values": {"longitudinal_sound_speed_of_a_polycrystal_in_km/s": 3.41, "shear_sound_speed_of_a_polycrystal_in_km/s": 1.93, "Debye_mean_of_the_sound_speeds_in_km/s": 2.07, "highest_sound_speed_in_any_direction_in_km/s": 4.47, "lowest_sound_speed_in_any_direction_in_km/s": 1.32, "acoustic_impedance_of_a_polycrystal_in_MRayl": 15.8, "Debye_temperature_from_the_elastic_constants_in_K": 213, "least_lattice_thermal_conductivity_at_300_K_by_Cahill's_model_in_W/(m_K)": 0.46, "lattice_thermal_conductivity_at_300_K_by_Slack's_formula_in_W/(m_K)": 1.1}, "notes_on_the_results": {"notes": ["Sound, from the elastic constants by VASP's optB86b-vdW: in a polycrystal 3.41 km/s lengthwise and 1.93 in shear, from a bulk modulus of 30.9 GPa, a shear modulus of 17.2 GPa and a density of 4.64 g/cm³. Its acoustic impedance is 15.8 MRayl.", "The three waves' speeds in km/s are 2.80, 1.86 and 1.32 along a; 4.47, 2.60 and 1.32 along b; 3.44, 2.60 and 1.86 along c. Over all directions they range from 1.32 to 4.47.", "Debye temperature: 213 K, from a mean speed of 2.07 km/s, which is over the single crystal's directions and weights the slowest waves most.", "Cahill's model gives 0.46 W/(m K) at 300 K for the conductivity that its lattice would have as a glass, which is roughly the least that it could have.", "Slack's formula gives 1.1 W/(m K) at 300 K, for 20 atoms in the primitive cell and a Grüneisen parameter of 1.58, which is only guessed from Poisson's ratio, 0.27. No scattering of phonons was calculated."]}, "run_times": {"this_calculation": ["The learned potential PET-OMat, finite-difference Hessian to precondition DFT's relaxation, 7 runs (20 atoms): 10 to 12 s each on 4 vCPUs, summing to 79 s.", "VASP, optB86b-vdW relaxation in a fixed cell for the elastic constants, 7 runs (20 atoms, 40 k-points): from 4.6 min (2 steps) to 21 min (10 steps) on 32 vCPUs, summing to 77 min.", "Together these used 41 vCPU-hours."]}}